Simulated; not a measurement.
{"step": "CH3CH2OH* → CH3CH2O* + H*", "covered_by": "acac*, 4 in the cell, or 2.5 a nm²", "abbreviations": {"acac": "acetylacetonate, C5H7O2"}, "face": "Ru(0001)", "about": "Part of a network of reactions for the thermal atomic layer deposition of Ru on itself. The slab was cut from the crystal at rev-vdW-DF2's lattice (a = 2.711, c = 4.276 Å), and is 6.4 Å thick, with its lowest 50% of atoms held. In rev-vdW-DF2's tests of this slab with Cl, CO and an adatom, a finer k-mesh than the energies' moved an energy of adsorption by up to 0.01 eV (0.5%), a wider cell (where the site was the same) by 0.01 eV (0.6%), and more held layers by 0.07 eV (3.3%), where the percentages are of those energies' mean size.", "method": "Plane-wave PAW DFT in our DFT code. rev-vdW-DF2 made the structures and vibrations, from starts that learned potentials proposed, and r²SCAN+rVV10, optB88-vdW and RPBE are single points on those structures. optB88-vdW is close kin to rev-vdW-DF2, so their agreement shows little. RPBE has no dispersion, so it binds large fragments too weakly, to the slab and to each other. A star marks what is adsorbed. Energies are electronic, with no zero-point energy unless they say so. PET-MAD ran with D3 dispersion. The slab is Ru100, with its lowest 50 atoms held, in a cell of 1.59 nm² by 25 Å, with a dipole correction. Its k-mesh is 2×2 shifted for structures and 3×3 shifted for energies, which are extrapolated from a Gaussian smearing of 0.2 eV. Each energy had a search for lower electronic states. rev-vdW-DF2's also tested for a magnet, and the other methods have spin only where it found one. In a bond or a structure the slab's atoms are marked (s) and the layer's (l), and z is from the slab's highest atom under the layer alone. Atoms count as bonded within 1.22 times the sum of their covalent radii plus 0.1 Å, and hollows of different stacking aren't told apart. Wavenumbers are with the slab held still, so by the reduced mass the stretch of a bond to one of its atoms is too low, by up to about half where that atom is much the lighter. The layer is held still too, so the stretch of a heavy atom's bond to one of its light atoms can be several times too low. The layer's copies are spectators, and whatever the equation names is added to them. Every structure has that same count, which stay whole on the slab but are arranged anew, and its energy is taken against the layer alone, as its own search arranged it, which needn't be the lowest way. What is added can squeeze the spectators into the rest of a small cell, which can cost more than on a wide face at this coverage. Only a metal atom that is added, bare or in a complex, may bond to spectators, and not if one of its ligands is their like. Any other bond to one counts as another species, and so as another step. Whether such a layer would form, or last at a process's temperature, isn't tested here. Each reactant and product is at its lowest found, in a cell of its own with the whole layer.", "the_layer_alone_in_rev-vdW-DF2": {"copies_by_their_bonds": {"C to 1 Ru (×2); O to 1 Ru (×2)": 2, "C to 1 Ru (×3); O to 1 Ru; O to 2 Ru": 1, "C to 1 Ru; H to 1 Ru (×2); O to 1 Ru (×2)": 1}}, "search": "The learned potential PET-MAD began 18 scans and 40 guesses with the bonds half made, tried tops in 64 further arrangements of the spectators, and refined the lowest. DFT tried 3 of its lowest paths, and a lower one may exist. Moves between sites, of the spectators too, are taken to be faster than the step.", "known_errors": ["Against 15 barriers of small molecules on Ru, Rh, Ir and NiAl, derived from measurements (three are those of functionals that match molecular beams, one of them RPBE), the mean absolute error was 0.41 eV (46% of the mean size) in rev-vdW-DF2, 0.50 (55%) in r²SCAN+rVV10, 0.35 (39%) in optB88-vdW and 0.16 (18%) in RPBE. On average rev-vdW-DF2 put the 7 from the gas 0.56 eV (77%) too low, the 5 splittings on the surface 0.29 eV (31%) too low and the 3 recombinations 0.28 eV (22%) too high. In rev-vdW-DF2, 29 differences between them of over 0.2 eV (0.87 on average) were 58% off, and 86% had the right sign. So rev-vdW-DF2 missed our pass mark (0.2 eV and 25%, with differences under 50% off and 85% right in sign). RPBE met it. Trends between faces are barely tested. No measured case had a halogen, a precursor or a large ligand, or was on Mo or a silicide.", "That check is of clean faces. Among spectators only two values were checked, water's binding among O on Ru and CO's barrier to burning among O on Rh (with 0.44 of a layer, against the measured 0.5), and the mean absolute error was 0.18 eV (20% of the mean size) in rev-vdW-DF2, 0.33 (37%) in r²SCAN+rVV10, 0.18 (21%) in optB88-vdW and 0.27 (30%) in RPBE. These are too few for a pass.", "A lower arrangement may exist. A fragment that is no step's reactant has seldom had such a start.", "Of 161 random states and tops on covered faces, a search twice as long from another seed found one lower by over 0.1 eV for 29 (18%), by 1.12 eV at most, and only a higher one for 25. It found one for 1 of the 2 that had none.", "In 14 random cases with no spin in the narrower cells, VASP's r²SCAN+rVV10 gave the saddles' heights over their two ends within 0.008 eV of this program's on average (1.0% of their mean size), and 0.04 eV at worst."], "outcome": "The top is a saddle that was converged on DFT's forces, with a negative curvature along its mode. DFT relaxations from its two sides gave the structures before and after it. Those could stop at 0.05 eV/Å, so either may be a shelf and no true minimum.", "top_above_the_reactants_eV": {"covered": {"rev-vdW-DF2": 0.94, "r²SCAN+rVV10": 1.0, "optB88-vdW": 0.98, "RPBE": 0.66, "range": "0.34 eV, 38% of their mean size (0.06 eV without RPBE)"}, "clean": {"rev-vdW-DF2": 0.72, "r²SCAN+rVV10": 0.77, "optB88-vdW": 0.77, "RPBE": 0.85}}, "top_above_the_free_molecule_eV": {"covered": {"rev-vdW-DF2": 0.05, "r²SCAN+rVV10": -0.07, "optB88-vdW": -0.06, "RPBE": 1.0, "range": "1.07 eV, 363% of their mean size (0.12 eV without RPBE)", "signs": "differ"}, "clean": {"rev-vdW-DF2": -0.12, "r²SCAN+rVV10": -0.25, "optB88-vdW": -0.11, "RPBE": 0.83}}, "top_above_the_products_eV": {"covered": {"rev-vdW-DF2": 1.33, "r²SCAN+rVV10": 1.21, "optB88-vdW": 1.36, "RPBE": 1.17, "range": "0.19 eV, 15% of their mean size (0.15 eV without RPBE)"}, "clean": {"rev-vdW-DF2": 1.47, "r²SCAN+rVV10": 1.6, "optB88-vdW": 1.47, "RPBE": 1.39}}, "reaction_energy_eV": {"covered": {"rev-vdW-DF2": -0.39, "r²SCAN+rVV10": -0.21, "optB88-vdW": -0.38, "RPBE": -0.51, "range": "0.30 eV, 81% of their mean size (0.18 eV without RPBE)", "signs": "agree"}, "clean": {"rev-vdW-DF2": -0.75, "r²SCAN+rVV10": -0.83, "optB88-vdW": -0.7, "RPBE": -0.54}}, "rise_of_the_top_from_the_clean_face_eV": {"rev-vdW-DF2": 0.17, "r²SCAN+rVV10": 0.18, "optB88-vdW": 0.05, "RPBE": 0.17, "range": "0.13 eV, 91% of their mean size (0.13 eV without RPBE)", "signs": "agree"}, "rates": {"about": "By transition-state theory, at kT/h over the highest in free energy of the top and the two sides, with no tunnelling, diffusion or count of equivalent paths. Where two fragments meet, a constant is per site, and is to be multiplied by both coverages. The adsorbate's atoms vibrate harmonically on a rigid slab, with imaginary modes and those under 50 cm⁻¹ raised to that, which understates the entropy of what is loosely bound. They leave out the layer's own vibrations and the entropy of its arrangements.", "°C": [200, 300, 400], "forward": {"rev-vdW-DF2_zero_point_change_to_the_top_eV": -0.23, "rev-vdW-DF2_prefactor_over_the_top_at_300_°C_per_s": "1.5e+13", "log10_rate_constant_per_s": {"rev-vdW-DF2": [5.6, 7.0, 8.0], "r²SCAN+rVV10": [4.9, 6.4, 7.5], "optB88-vdW": [5.1, 6.6, 7.7], "RPBE": [8.5, 9.4, 10.0], "range": [3.6, 3.0, 2.5], "range_without_RPBE": [0.7, 0.6, 0.5]}}, "backward": {"rev-vdW-DF2_zero_point_change_to_the_top_eV": -0.1, "rev-vdW-DF2_prefactor_over_the_top_at_300_°C_per_s": "8.5e+12", "log10_rate_constant_per_s": {"rev-vdW-DF2": [-0.2, 2.1, 3.8], "r²SCAN+rVV10": [1.0, 3.1, 4.6], "optB88-vdW": [-0.6, 1.8, 3.5], "RPBE": [1.4, 3.4, 4.9], "range": [2.0, 1.6, 1.4], "range_without_RPBE": [1.6, 1.3, 1.1]}}, "from_the_gas": {"about": "Of an ideal gas that is trapped at every collision, and then either leaves or takes this step, on 15 sites a nm². It assumes a free way to where the path begins, which may be a ready hole in the layer, so the real chance may be orders of magnitude lower.", "collisions_per_site_and_s_at_10_Pa": [12000.0, 11000.0, 10000.0], "log10_chance_per_collision_if_the_way_in_is_free": {"rev-vdW-DF2": [-3.4, -3.5, -3.5], "r²SCAN+rVV10": [-2.1, -2.4, -2.6], "optB88-vdW": [-2.1, -2.4, -2.6], "RPBE": [-13.4, -11.8, -10.6], "range": [11.3, 9.4, 8.0], "range_without_RPBE": [1.3, 1.1, 0.9]}}}, "in_rev-vdW-DF2": {"apart": {"CH3CH2OH*": "O to 1 Ru", "CH3CH2O*": "O to 2 Ru", "H*": "H to 3 Ru"}, "along_the_path": {"before": {"eV_against_the_top_on_the_structures_mesh": -0.42, "parting_O8–H9_Å": 0.99, "bonded": "O to 1 Ru"}, "top": {"eV_against_the_top_on_the_structures_mesh": 0.0, "parting_O8–H9_Å": 1.36, "bonded": "O to 1 Ru; H to 1 Ru"}, "after": {"eV_against_the_top_on_the_structures_mesh": -0.9, "parting_O8–H9_Å": 3.13, "bonded": "O to 1 Ru; H to 3 Ru"}}, "at_the_top": {"bonds_to_the_slab_Å": {"O8–Ru(s)": [2.21], "H9–Ru(s)": [1.92]}, "own_bonds_Å": {"C1–H2": 1.1, "C1–H3": 1.1, "C1–H4": 1.1, "C1–C5": 1.52, "C5–H6": 1.13, "C5–H7": 1.13, "C5–O8": 1.41}, "bader_charge_e": -0.34, "bader_charges_e": {"C1": 0.03, "H2": 0.01, "H3": -0.0, "H4": -0.0, "C5": 0.51, "H6": -0.01, "H7": -0.02, "O8": -1.0, "H9": 0.15}, "work_function_eV": {"the_layer_alone": 3.63, "with_it": 3.55}, "wavenumbers_cm-1": "1167i 83 114 176 190 204 239 269 475 722 809 882 933 1030 1070 1108 1250 1314 1334 1356 1428 1441 2608 2650 2947 3016 3019", "to_the_nearest_spectators_Å": ["O8–H(l) 2.35", "H4–H(l) 2.46", "H7–H(l) 2.48"], "structure_Å": "C1 0.00 0.00 4.00; H2 0.32 1.01 4.29; H3 0.63 -0.74 4.52; H4 -1.04 -0.13 4.33; C5 0.12 -0.16 2.49; H6 -0.58 0.58 2.00; H7 1.15 0.14 2.15; O8 -0.16 -1.47 2.07; H9 -1.30 -1.40 1.32; Ru(s) 0.14 -1.72 -0.11; Ru(s) -2.54 -1.71 -0.12; H(l) -0.48 -3.74 2.58; H(l) -3.10 -0.14 2.98; H(l) 2.97 -0.49 3.71"}}, "notes": ["Some of the clean face's values are from a cell of another width.", "In RPBE the reactant lies above the free molecule at this structure, so barriers and rates from that state mean little there."], "doubts": ["The barrier to getting through the layer from the gas has no estimate here, and may be what limits this step.", "Some of these results are doubtful; see the notes after them."], "notes_on_the_results": {"doubts": ["In rev-vdW-DF2 1 of 4 starts of CH3CH2O* didn't stay as they were. The lowest of those bonded to a spectator, or changed or pushed off one, 0.51 eV below the given state, which may be short-lived."]}, "run_times": ["a search for a fragment's layers with the learned potential PET-MAD (226 atoms): 8,138 s on 16 vCPUs (AMD EPYC).", "anneals by molecular dynamics, and relaxations with a learned potential, and not DFT (156 atoms): 108 s on one shared H100.", "relaxations with a learned potential, and not DFT (156 atoms): 3 s on one shared H100.", "rev-vdW-DF2 relaxation of a slab in our DFT code, 4 runs (156 atoms): 301 to 1,219 s each on 16 vCPUs (AMD EPYC).", "a run of our DFT code that needed more memory (156 atoms): 382 s on 16 vCPUs (AMD EPYC).", "rev-vdW-DF2 single point on a slab in our DFT code, with a search for lower electronic states (156 atoms): 546 s on 32 vCPUs (AMD EPYC).", "a search for a fragment's poses with the learned potential PET-MAD (109 atoms): 677 s on 16 vCPUs (AMD EPYC).", "a search for a step's saddles with the learned potential PET-MAD, 2 runs (109 to 165 atoms): 717 to 3,073 s each on 16 vCPUs (AMD EPYC, Intel Xeon).", "a search for a fragment's poses among spectators with the learned potential PET-MAD (165 atoms): 1,436 s on 16 vCPUs (AMD EPYC).", "rev-vdW-DF2 search for a saddle and its ends in our DFT code, with the learned potential PET-MAD choosing the steps (165 atoms): 2,825 s on 16 vCPUs (AMD EPYC).", "rev-vdW-DF2 single point on a slab in our DFT code, with a search for lower electronic states, 3 runs (156 to 165 atoms): 96 to 1,500 s each on 16 vCPUs (AMD EPYC).", "r²SCAN+rVV10 single point on a slab in our DFT code, with a search for lower electronic states, 2 runs (156 to 165 atoms): 566 to 575 s each on 16 vCPUs (AMD EPYC).", "optB88-vdW single point on a slab in our DFT code, with a search for lower electronic states, 2 runs (156 to 165 atoms): 174 to 394 s each on 16 vCPUs (AMD EPYC, Intel Xeon).", "RPBE single point on a slab in our DFT code, with a search for lower electronic states, 2 runs (156 to 165 atoms): 129 to 143 s each on 16 vCPUs (AMD EPYC, Intel Xeon).", "rev-vdW-DF2 force constants of an adsorbate by finite differences in our DFT code, 2 runs (165 atoms): 1,653 to 1,757 s each on 16 vCPUs (Intel Xeon)."]}